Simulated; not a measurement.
{"formula": "Ti7P4", "space_group": "C2/m", "property": "relaxed structure and formation energy", "method": {"name": "r²SCAN", "program": "dft", "known_error": "On compounds other than oxides and halides in our tests, it missed measured formation enthalpies by 0.06 eV per atom and volumes by 1.6% on average. Its competing phases and elements may have used any of our builds. Put on one zero, their energies agreed within 0.13 meV per atom in nine of ten, but about one magnetic run in fifty ended in another state."}, "notes": ["A learned potential took the relaxation's first steps, and DFT finished it. No distortion of lower symmetry was looked for, except any that an order of spins or orbitals brings, so the crystal may be unstable against one.", "The hull is built from a list of measured and predicted phases of these elements, in the same method. Most of those were relaxed by a learned potential and then loosely by DFT, which in a few left the potential's cell as it was.", "In our tests the cohesive energies of 22 transition metals missed by 0.4 eV per atom on average, and a compound carries its elements' errors in proportion.", "The states at the Fermi level are averaged over about 0.1 eV.", "A label such as Ti1 counts that element's sites, in the structure's order.", "The formation energy is relative to ω-Ti (lower in r²SCAN than its usual form) and black P (measured enthalpies usually start from red P or else from white P, which lies higher).", "Our list of phases has no other structure of this formula, so none was compared."], "caution": "Some of these results are doubtful; see the notes after them.", "structure": {"cell": {"a": 14.6, "b": 3.398, "c": 13.604, "beta": 104.76}, "sites": [["Ti", "2a", 0, 0, 0], ["Ti", "2d", 0, 0.5, 0.5], ["Ti", "4i", 0.0036, 0, 0.6631], ["Ti", "4i", 0.179, 0, 0.5416], ["Ti", "4i", 0.1964, 0, 0.3075], ["Ti", "4i", 0.2054, 0, 0.7941], ["Ti", "4i", 0.3396, 0, 0.0317], ["Ti", "4i", 0.4293, 0, 0.8301], ["P", "4i", 0.0616, 0, 0.8498], ["P", "4i", 0.1782, 0, 0.1097], ["P", "4i", 0.3697, 0, 0.3426], ["P", "4i", 0.3728, 0, 0.6042]], "relaxed_in": "r²SCAN", "before_relaxation": {"source": "a calculated one from the Materials Project", "space_group": "C2/m", "cell": {"a": 14.608, "b": 3.398, "c": 13.62, "beta": 104.82}, "sites": [["Ti", "2a", 0, 0, 0], ["Ti", "2d", 0, 0.5, 0.5], ["Ti", "4i", 0.0039, 0, 0.6629], ["Ti", "4i", 0.1792, 0, 0.5417], ["Ti", "4i", 0.1963, 0, 0.3076], ["Ti", "4i", 0.2053, 0, 0.794], ["Ti", "4i", 0.3398, 0, 0.0315], ["Ti", "4i", 0.4292, 0, 0.8305], ["P", "4i", 0.0615, 0, 0.8498], ["P", "4i", 0.1786, 0, 0.1098], ["P", "4i", 0.3696, 0, 0.3427], ["P", "4i", 0.373, 0, 0.6041]]}}, "values": {"formation_energy_eV_per_atom": -1.225, "energy_above_hull_meV_per_atom": 0, "cohesive_energy_eV_per_atom": 5.44, "band_gap_eV": 0.0, "states_at_fermi_level_per_eV_per_atom": 0.64, "unenhanced_sommerfeld_coefficient_mJ_per_K2_per_mol_of_atoms": 1.5, "density_g_per_cm3": 4.67, "volume_Å3_per_atom": 14.83, "magnetic_order": "ferromagnetic", "kind_of_order_is_decided_in_this_method": false, "net_moment_μB_per_formula_unit": 0.39, "dimensions_of_bonding": 3, "is_polar": false, "nearest_neighbours_Å": {"Ti–P": 2.41}, "neighbours": {"Ti1": "4 P (2 at 2.43 and 2 at 2.65 Å) and 10 Ti (4 at 2.84, 4 at 3.01 and 2 at 3.40 Å)", "Ti2": "4 P (2 at 2.48 and 2 at 2.61 Å) and 10 Ti (4 at 2.78, 4 at 3.05 and 2 at 3.40 Å)", "Ti3 and Ti6": "5 P at 2.41 to 2.55 Å and 10 Ti at 2.78 to 3.40 Å", "Ti4": "5 P (2 at 2.54, 2 at 2.57 and 1 at 2.74 Å) and 12 Ti at 2.92 to 3.40 Å", "Ti5": "4 P (2 at 2.44, 1 at 2.45 and 1 at 2.64 Å) and 10 Ti at 2.80 to 3.40 Å", "Ti7": "5 P (4 at 2.53 and 1 at 2.82 Å) and 11 Ti at 3.01 to 3.42 Å", "Ti8": "5 P (2 at 2.53, 2 at 2.58 and 1 at 2.97 Å) and 11 Ti at 2.83 to 3.42 Å", "P1": "7 Ti at 2.41 to 2.53 Å", "P2 and P4": "9 Ti at 2.44 to 2.97 Å", "P3": "8 Ti at 2.45 to 2.55 Å"}, "lowest_mixture_of_other_formulas": [{"formula": "Ti2P", "space_group": "Pnma", "share_of_atoms": 0.545, "formation_energy_eV_per_atom": -1.165, "structure_is_from": "OQMD"}, {"formula": "Ti3P2", "space_group": "Pnma", "share_of_atoms": 0.455, "formation_energy_eV_per_atom": -1.274, "structure_is_by_analogy": true}], "energy_above_that_mixture_meV_per_atom": -10}, "notes_on_the_results": {"notes": ["Through its 4 to 5 P, each Ti shares a face with 0 to 1 Ti, edges with 8 to 12 Ti, and corners with 12 to 15 Ti (Ti–P–Ti 88 to 145°).", "The relaxed crystal is itself among the listed phases, one from the Materials Project, and the Materials Project or the COD lists a sample in its space group.", "The magnetic order is undecided, since the lowest states are too close to rank with confidence. DFT often gives a metal weak moments that the real one lacks, so this one's may not be real."]}, "run_times": {"relaxation_and_ground_state": ["The learned potential PET-MAD, first guess at the structure, which DFT may not use (22 atoms): 15 s on 4 vCPUs (Intel Xeon).", "r²SCAN single point, 13 runs: from 7 s (22 atoms, 144 k-points, light settings) to 3.6 min (44 atoms, 72 k-points, spin-polarised, light settings) on 16 vCPUs (AMD EPYC), summing to 9.0 min.", "r²SCAN relaxation, 2 runs (22 atoms): 28 s (324 k-points, 4 steps) and 80 s (144 k-points, spin-polarised, 5 steps) on 16 vCPUs.", "r²SCAN single point with band energies (22 atoms, 324 k-points, bands at 180 k-points, spin-polarised): 80 s on 16 vCPUs (AMD EPYC).", "Together these used 3.2 vCPU-hours."]}}